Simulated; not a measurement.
{"formula": "CaPt2Ga2", "space_group": "I4/mmm", "property": "optical response and colour of a metal", "method": {"name": "r²SCAN", "program": "dft", "known_error": "In our tests on 21 metals, its reflectance near 633 nm missed the measured one by 4 percentage points in the median, but by 19 to 28 in copper, TiN and AuAl₂, and in an earlier test by 38 in VN."}, "notes": ["The spectrum is that of independent particles, without local fields or spin–orbit coupling. The free electrons' damping isn't calculated, but taken as 0.1 eV. The transitions between bands are smeared by 0.1 eV, and their lifetimes, which would smooth peaks and dips, are left out.", "A reflectance is a flat surface's at normal incidence, and the colour is that of its mirror reflection in daylight. They and ε are means over polarisations. The film is free-standing and has that mean ε, and the sunlight is AM1.5G. The sphere is far smaller than the wavelength, and a value for a range is a mean over photon energy. The dip is the lowest clear local minimum from 390 to 750 nm, and its place is only rough.", "The lowest plasmon is taken as the first energy at which ε₁ rises through zero with an ε₂ under 2, or under 5 if that zero is sharp. The strongest peak of energy loss can lie far higher."], "structure": {"cell": {"a": 4.125, "c": 10.803}, "sites": [["Ca", "2a", 0, 0, 0], ["Pt", "4d", 0, 0.5, 0.25], ["Ga", "4e", 0, 0, 0.3825]], "relaxed_in": "r²SCAN", "starting_structure": "a calculated one from the Open Quantum Materials Database"}, "values": {"unscreened_plasma_energy_of_free_electrons_eV": 4.73, "least_unscreened_plasma_energy_over_polarisations_eV": 4.22, "polarisation_of_plasmon_and_onset": "along c", "lowest_plasmon_eV": 3.09, "interband_onset_eV": null, "width_of_clear_window_above_plasmon_eV": 0.0, "reflectance_percent": {"450 nm": 57, "550 nm": 59, "633 nm": 61, "650 nm": 63}, "permittivity_at_633_nm": {"ε1": -7.4, "ε2": 15}, "dip_in_reflectance": {"wavelength_nm": 580, "reflectance_percent": 58}, "interband_ε2": {"0.5 eV": 45, "0.75 eV": 49, "1 eV": 33, "1.25 eV": 29, "1.5 eV": 28, "2 eV": 14, "3 eV": 5.9, "5 eV": 6.5}, "plasmonic_quality_−ε1/ε2_at_633_nm": 0.5, "colour_CIELAB": {"L*": 82, "a*": -2, "b*": 2, "C*": 3}, "sunlight_absorbed_by_an_opaque_piece_percent": 36, "daylight_through_a_10_nm_film_percent": 28, "width_of_hyperbolic_range_eV": 0.0, "absorption_of_a_small_sphere_in_water_um2_per_um3": {"400 to 700 nm": 27, "700 to 1350 nm": 4.6}, "mean_interband_ε2_from_800_to_2500_nm": 37}, "ground_state": {"method": "r²SCAN", "program": "dft", "energy_above_hull_meV_per_atom": 66, "magnetic_order": "none"}, "notes_on_the_results": {"notes": ["The free electrons' plasma energy is 4.73 eV (4.2 across c and 5.6 along c). The plasmon is given for light polarised along c, where the crystal conducts best. With the transitions between bands, the lowest plasmon lies at 3.09 eV, where that polarisation's ε₁ rises through zero and ε₂, with the free electrons' part, is 3.0. With such a loss a zero counts only if its width is under a fifth of its energy, and this one's width is 0.55 eV. By axis, the lowest plasmons are: none under 8 eV (a zero at 4.79 eV is too damped) across c and 3.09 eV along c.", "Up to 8 eV, the mean ε₂ of the transitions between bands has a local peak of 7.7 at 4.1 eV. For light polarised along c, the ε₂ of the transitions between bands is already over 1 at 0.3 eV, the lowest energy that is looked at, so no onset is given. It is over 1 at the plasmon, so no clear window, in which it would stay under 1, opens there.", "Between 0.5 and 5 eV, a small sphere of it in water absorbs with its most prominent peak at 2.96 eV, where its cross-section for each volume is 50 μm² per μm³ and ε is −1.4 + 3.4i for the polarisation that absorbs most. By 5 eV that cross-section has risen further, to 62. The sphere's plasmon needs ε₁ near −3.5 and a small ε₂.", "From 3.10 eV to 4.78 eV, ε₁ is negative for one polarisation and positive for another, and that is the widest of several such stretches. But to count as hyperbolic it has to be larger in size than ε₂ in both, and no such range is 0.05 eV wide. Within that stretch it comes nearest at 3.17 eV, where ε is −2.2 + 7.5i across c and 0.89 + 3.0i along c.", "The remaining notes are on the crystal's structure and ground state.", "The crystal lies 66 meV per atom above another structure of this formula, one from OQMD in space group P4/nmm."]}, "run_times": {"this_property": ["r²SCAN single point with independent-particle optics (5 atoms, 800 k-points, 400-point k-mesh for the optics, 80 bands, k·p interpolation between the k-points): 63 s on 4 vCPUs (Intel Xeon)."]}}